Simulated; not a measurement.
{"subject": "4H-SiC with Pb on 6.25% of the C sites (3.0×10²¹ cm⁻³)", "series": ["Dopants on 6.25% of the C sites of 4H-SiC (3.0×10²¹ cm⁻³)", "Pb on C in 4H-SiC"], "host": {"name": "4H-SiC", "space_group": "P6_3mc", "conventional_vectors_ang": {"a": [1.539, -2.665, 0.0], "b": [-3.078, 0.0, 0.0], "c": [0.0, 0.0, -10.077]}, "about": "Its lattice was relaxed beforehand in our DFT code, with r²SCAN.", "conduction_edge_at": "M", "valence_edge_at": "Γ"}, "cell": {"about": "One neutral dopant in a periodic cell with the undoped lattice, so the dopants form an ordered array, all of them substitutional, with no pairs, clusters or compensating defects. It doesn't show whether so much can be dissolved, or how much of it would be active in a real sample. In particular, one neutral dopant can't form a negative DX centre by taking another's electron.", "formula": "Si16C15Pb", "nearest_dopants_apart_ang": 6.2, "vectors_ang": [[6.156, 0.0, 0.0], [-3.078, 5.331, 0.0], [0.0, 0.0, 10.077]]}, "structure": {"method": "r²SCAN in VASP 6.6.1 (our patched build), on a k-mesh of 4×4×4, shifted off Γ, with our own optimiser. PBEsol first relaxed 12 starts with no symmetry in a cell of 72 atoms: the dopant on each of the 2 distinct sites, and on the best one or two, with its neighbours moved out or in, with a bond broken in either of two ways, and shaken. r²SCAN then relaxed the lowest few there, each with the symmetry that it nearly had, and the best once more with no symmetry and a bond stretched. The lowest, and up to three others that might be lower at this concentration, were then relaxed in this cell. A form with less symmetry is taken only if it's lower by about 0.03 eV. In r²SCAN, a dopant whose valence differs from the replaced atom's began with a moment, and unless one is given lost it, or was lower without it. A hybrid's own relaxation, which wasn't run, might trap a carrier that this leaves free. On a k-mesh of 6×6×6, shifted off Γ, the best form's forces were large, so it was relaxed again there. The other forms' energies are from before that, on the first mesh.", "site": "C 2b, beside 4 Si (hexagonal)", "point_group": "3m", "keeps_the_site's_symmetry": true, "dopant's_move_ang": 0.0, "bonds_ang": ["Si 2.321", "Si 2.391", "Si 2.391", "Si 2.391"], "the_replaced_atom's_bonds_ang": ["Si 1.883", "Si 1.883", "Si 1.883", "Si 1.895"], "atoms_near_the_dopant_ang": ["Pb 0.000 0.000 0.000", "Si 0.000 0.000 -2.321", "Si 1.927 1.113 0.875", "Si -1.927 1.113 0.875", "Si 0.000 -2.225 0.875"], "other_forms": [{"energy_over_it_eV": 0.18, "site": "C 2a, beside 4 Si (quasi-cubic)", "point_group": "3m", "keeps_the_site's_symmetry": true, "dopant's_move_ang": 0.02, "bonds_ang": ["Si 2.315", "Si 2.379", "Si 2.379", "Si 2.379"]}], "notes": ["The dopant's neighbours lie only 2.30 Å from the next dopant's, so this structure and its levels may be peculiar to this array.", "Another site or form lies close, and the other methods might prefer it."]}, "lattice_strain": {"method": "r²SCAN in VASP 6.6.1 (our patched build): the doped cell's stress, less the undoped cell's and corrected for the plane waves' cutoff and the forces left on its atoms, over the host's stiffness. This is the strain that would free the cell, to first order, averaged over the dopant's orientations. It includes the free carriers' own effect. The bands below are at the undoped lattice, and the gap's further change is the undoped host's under this strain, in r²SCAN.", "known_error": "Against measured lattices, for 17 dopants in Si, Ge, diamond, GaAs, GaSb and two oxides, the median error in the strain over the dopants' density was 0.25 Å³, or 9%, with every sign right, which passed our check. In those oxides, Nb's in SrTiO₃ was 1% too large, and Sn's in In₂O₃ 37% too small. It has no layered host.", "mean_linear_strain_percent": 2.43, "by_axis_percent": {"across c": 1.878, "along c": 3.535}, "linear_strain_over_the_dopants'_density_ang3": 8.04, "gap's_further_change_eV": -0.137}, "bands": {"method": "Each method is a self-consistent run in VASP 6.6.1 (our patched build) on the structure above, with a Gaussian smearing of 0.08 eV and no spin–orbit coupling. Our own script unfolds its orbitals by projecting them on the host's Bloch states. A doped cell's band edge is where most of the weight of the host's edge state has gone, so the dopant's own states may lie in the gap beyond it. Where the dopant splits degenerate states, an edge or valley is the mean of those that fold onto one k-point of the cell. Changes are from the same cell with no dopant, and an edge's own shift is against the mean potential at the cores of the host's atoms beyond the dopant's neighbours. A share on an atom is that of the weight within all the atoms' spheres. Carriers count as free where over half of their orbital (or 35%, if that gives a whole number of them) lies on the host's few states nearest the edge, or nearly all on its nearest dozen, and the edge itself holds some. Two filled orbitals that share one such state evenly count as one. The plane waves reach 430 eV, with the PAW files C_GW, Pb_d_GW and Si_GW. HSE06 takes Pb_d for the dopant. Levels are from the doped cell's valence edge, and their ranges are over the k-points that were run. The dopant's own are the states with over a quarter of their weight on it, within the energies that were looked at. For these levels, an edge that isn't well defined is taken as the undoped cell's, aligned by the potential at the cores, or, in a cell with no free carriers or partly filled band, as its lowest empty level, if that is higher.", "known_error": "For 11 isovalent dopants in tetrahedral hosts and In₂O₃, HSE06's change of gap, with the lattice free, always had the measured sign, and a median error of 0.02 eV, or 18% (15 to 34% in the meta-GGAs). It missed our check on the differences between one host's dopants. In our tests on F in ZnO and Al in Si, a cutoff of 620 eV with finer grids moved the meta-GGAs' change of gap, Fermi level and mass by at most 1%. For Al in 54 atoms of Si, a finer k-mesh moved HSE06's by 3%, 1% and under 1%. The array's shape matters. For 147 dopants in two shapes of cell, scaled to one concentration, r²SCAN's change of gap differed by a median of 0.012 eV (28% of it), and for one in ten by over 0.04 eV, or more than its own size.", "HSE06, a screened hybrid": {"k_mesh": "3×3×3, through Γ", "spin": "It was run without spin.", "outcome": "It adds no carriers of its own, but the cell has no gap, and so is a semimetal.", "undoped_gap_eV": 3.137, "conduction_edge": {"note": "It isn't well defined, since the dopant spreads its weight over levels that lie well apart.", "split_between": [{"shift_eV": -3.404, "weight_percent": 8}, {"shift_eV": -0.236, "weight_percent": 15}, {"shift_eV": 0.087, "weight_percent": 37}, {"shift_eV": 0.358, "weight_percent": 12}, {"shift_eV": 0.671, "weight_percent": 13}]}, "valence_edge": {"shift_eV": -0.354, "weight_kept_percent": 70, "on_the_dopant_percent": 0.4, "split_between": [{"shift_eV": -0.354, "weight_percent": 70}, {"shift_eV": 3.808, "weight_percent": 11}]}, "gap_between_the_cell's_filled_and_empty_bands_at_the_k_points_run_eV": -0.803, "conduction_band_at_the_level_that_one_electron_for_each_dopant_would_reach": {"slope_over_the_undoped_band's": 0.93, "at_each_pair_of_k_points": [0.83, 0.96, 0.96, 0.92], "with_only_the_seven_nearest_put_down_to_the_array": 0.91, "with_the_array's_own_slowing": 0.95, "weight_kept_percent": 73, "on_the_dopant_percent": 4.8, "mostly_in_its_shell": "p", "on_the_replaced_atom_when_undoped_percent": 1.5}, "impurity_bands_in_the_gap": [{"range_at_its_few_k_points_eV": [-0.15, 0.39], "on_the_dopant_percent": 15, "on_its_neighbours_percent": 27, "can_hold_electrons": 2}, {"range_at_its_few_k_points_eV": [0.92, 1.73], "on_the_dopant_percent": 34, "on_its_neighbours_percent": 22, "can_hold_electrons": 2}, {"range_at_its_few_k_points_eV": [1.78, 3.47], "on_the_dopant_percent": 30, "on_its_neighbours_percent": 25, "can_hold_electrons": 2}, {"range_at_its_few_k_points_eV": [2.66, 3.77], "on_the_dopant_percent": 33, "on_its_neighbours_percent": 24, "can_hold_electrons": 2}], "dopant's_own_levels": [{"shell": "p", "range_at_its_few_k_points_eV": [1.25, 1.44], "on_the_dopant_percent": 34}, {"shell": "p", "range_at_its_few_k_points_eV": [3.31, 3.38], "on_the_dopant_percent": 39}], "energies_looked_at_eV": [-1.1, 7.0], "notes": ["The cell's own gap is negative, as its filled and empty bands overlap.", "Its k-mesh is too coarse to give a wide band's mean level or filling, and may part one such band into several entries."]}, "r²SCAN, a meta-GGA": {"k_mesh": "6×6×6, shifted off Γ", "spin": "It was run without spin.", "outcome": "It adds no carriers of its own, but the cell has no gap, and so is a semimetal.", "undoped_gap_eV": 2.605, "conduction_edge": {"note": "It isn't well defined, since the dopant spreads its weight over levels that lie well apart.", "split_between": [{"shift_eV": -2.898, "weight_percent": 8}, {"shift_eV": -0.233, "weight_percent": 15}, {"shift_eV": 0.111, "weight_percent": 36}, {"shift_eV": 0.381, "weight_percent": 12}, {"shift_eV": 0.668, "weight_percent": 13}]}, "valence_edge": {"shift_eV": -0.346, "weight_kept_percent": 70, "on_the_dopant_percent": 0.4, "split_between": [{"shift_eV": -0.346, "weight_percent": 70}, {"shift_eV": 3.273, "weight_percent": 12}]}, "gap_between_the_cell's_filled_and_empty_bands_at_the_k_points_run_eV": -0.603, "conduction_band_at_the_level_that_one_electron_for_each_dopant_would_reach": {"slope_over_the_undoped_band's": 0.92, "at_each_pair_of_k_points": [0.82, 0.96, 0.95, 0.92], "with_only_the_seven_nearest_put_down_to_the_array": 0.91, "with_the_array's_own_slowing": 0.94, "weight_kept_percent": 72, "on_the_dopant_percent": 5.5, "mostly_in_its_shell": "p", "on_the_replaced_atom_when_undoped_percent": 1.5}, "impurity_bands_in_the_gap": [{"mean_eV": 1.25, "range_eV": [0.87, 1.62], "filled_percent": 100, "on_the_dopant_percent": 32, "on_its_neighbours_percent": 22, "can_hold_electrons": 2}, {"mean_eV": 2.08, "range_eV": [1.49, 2.98], "filled_percent": 81, "on_the_dopant_percent": 31, "on_its_neighbours_percent": 25, "can_hold_electrons": 2}, {"mean_eV": 2.74, "range_eV": [2.37, 3.29], "filled_percent": 19, "on_the_dopant_percent": 32, "on_its_neighbours_percent": 23, "can_hold_electrons": 2}], "dopant's_own_levels": [{"shell": "p", "lies": "in the gap", "mean_eV": 1.24, "range_eV": [0.87, 1.59], "filled_percent": 100, "on_the_dopant_percent": 33}, {"shell": "p", "lies": "in the gap", "mean_eV": 2.72, "range_eV": [2.47, 3.29], "filled_percent": 13, "on_the_dopant_percent": 36}], "energies_looked_at_eV": [-1.1, 6.5], "notes": ["The cell's own gap is negative, as its filled and empty bands overlap."]}, "TASK, a meta-GGA made for band gaps": {"k_mesh": "6×6×6, shifted off Γ", "spin": "It was run without spin.", "outcome": "It adds no carriers of its own, but the cell has no gap, and so is a semimetal.", "undoped_gap_eV": 2.955, "conduction_edge": {"note": "It isn't well defined, since the dopant spreads its weight over levels that lie well apart.", "split_between": [{"shift_eV": -3.246, "weight_percent": 8}, {"shift_eV": -0.284, "weight_percent": 15}, {"shift_eV": 0.09, "weight_percent": 34}, {"shift_eV": 0.618, "weight_percent": 26}]}, "valence_edge": {"shift_eV": -0.351, "weight_kept_percent": 70, "on_the_dopant_percent": 0.4, "split_between": [{"shift_eV": -0.351, "weight_percent": 70}, {"shift_eV": 3.573, "weight_percent": 7}]}, "gap_between_the_cell's_filled_and_empty_bands_at_the_k_points_run_eV": -0.777, "impurity_bands_in_the_gap": [{"mean_eV": 1.33, "range_eV": [0.94, 1.74], "filled_percent": 100, "on_the_dopant_percent": 33, "on_its_neighbours_percent": 21, "can_hold_electrons": 2}, {"mean_eV": 2.23, "range_eV": [1.62, 3.31], "filled_percent": 81, "on_the_dopant_percent": 32, "on_its_neighbours_percent": 24, "can_hold_electrons": 2}, {"mean_eV": 2.93, "range_eV": [2.53, 3.54], "filled_percent": 19, "on_the_dopant_percent": 35, "on_its_neighbours_percent": 23, "can_hold_electrons": 2}], "dopant's_own_levels": [{"shell": "p", "lies": "in the gap", "mean_eV": 1.33, "range_eV": [0.94, 1.7], "filled_percent": 100, "on_the_dopant_percent": 34}, {"shell": "p", "lies": "in the gap", "mean_eV": 2.85, "range_eV": [2.63, 3.09], "filled_percent": 14, "on_the_dopant_percent": 38}], "energies_looked_at_eV": [-1.1, 6.8], "notes": ["The cell's own gap is negative, as its filled and empty bands overlap."]}, "LAK, a meta-GGA made for gaps and bonding": {"k_mesh": "6×6×6, shifted off Γ", "spin": "It was run without spin.", "outcome": "It adds no carriers of its own, but the cell has no gap, and so is a semimetal.", "undoped_gap_eV": 3.008, "conduction_edge": {"note": "It isn't well defined, since the dopant spreads its weight over levels that lie well apart.", "split_between": [{"shift_eV": -3.255, "weight_percent": 8}, {"shift_eV": -0.358, "weight_percent": 15}, {"shift_eV": 0.026, "weight_percent": 29}, {"shift_eV": 0.53, "weight_percent": 30}]}, "valence_edge": {"shift_eV": -0.343, "weight_kept_percent": 70, "on_the_dopant_percent": 0.4}, "gap_between_the_cell's_filled_and_empty_bands_at_the_k_points_run_eV": -0.715, "impurity_bands_in_the_gap": [{"mean_eV": 0.08, "range_eV": [-0.38, 0.44], "filled_percent": 100, "on_the_dopant_percent": 15, "on_its_neighbours_percent": 26, "can_hold_electrons": 2}, {"mean_eV": 1.36, "range_eV": [0.99, 1.73], "filled_percent": 100, "on_the_dopant_percent": 32, "on_its_neighbours_percent": 22, "can_hold_electrons": 2}, {"mean_eV": 2.25, "range_eV": [1.68, 3.25], "filled_percent": 81, "on_the_dopant_percent": 32, "on_its_neighbours_percent": 25, "can_hold_electrons": 2}, {"mean_eV": 2.91, "range_eV": [2.53, 3.5], "filled_percent": 19, "on_the_dopant_percent": 35, "on_its_neighbours_percent": 24, "can_hold_electrons": 2}], "dopant's_own_levels": [{"shell": "p", "lies": "in the gap", "mean_eV": 1.36, "range_eV": [0.99, 1.74], "filled_percent": 100, "on_the_dopant_percent": 34}, {"shell": "p", "lies": "in the gap", "mean_eV": 2.84, "range_eV": [2.63, 3.06], "filled_percent": 14, "on_the_dopant_percent": 37}], "energies_looked_at_eV": [-1.1, 6.9], "notes": ["The cell's own gap is negative, as its filled and empty bands overlap."]}, "agreement": "The methods agree on the number of free carriers."}, "run_times": ["PBEsol relaxation of a doped cell in VASP, 12 runs (72 atoms): 142 to 519 s each on 8 vCPUs (AMD EPYC, Intel Xeon).", "r²SCAN relaxation of a doped cell in VASP, 3 runs (32 to 72 atoms): 305 to 756 s each on 16 vCPUs (AMD EPYC).", "r²SCAN relaxation of a doped cell in VASP (72 atoms): 777 s on 32 vCPUs (Intel Xeon).", "r²SCAN relaxation of a doped cell in VASP, 2 runs (32 atoms): 414 to 434 s each on 8 vCPUs (AMD EPYC).", "r²SCAN stress of the doped cell in VASP, 2 runs (32 atoms): 361 to 577 s each on 8 vCPUs (AMD EPYC).", "r²SCAN stress of the undoped cell in VASP (32 atoms): 356 s on 8 vCPUs (AMD EPYC).", "r²SCAN bands of the doped cell in VASP (32 atoms): 279 s on 16 vCPUs (Intel Xeon).", "r²SCAN bands of the undoped cell in VASP (32 atoms): 197 s on 16 vCPUs (AMD EPYC).", "TASK bands of the doped cell in VASP (32 atoms): 363 s on 16 vCPUs (Intel Xeon).", "TASK bands of the undoped cell in VASP (32 atoms): 255 s on 16 vCPUs (AMD EPYC).", "LAK bands of the doped cell in VASP (32 atoms): 373 s on 16 vCPUs (Intel Xeon).", "LAK bands of the undoped cell in VASP (32 atoms): 255 s on 16 vCPUs (AMD EPYC).", "HSE06 bands of the doped cell in VASP (32 atoms): 1,093 s on 32 vCPUs (AMD EPYC).", "HSE06 bands of the undoped cell in VASP (32 atoms): 1,070 s on 32 vCPUs (Intel Xeon)."]}